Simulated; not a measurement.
{"formula": "CaIrO3", "space_group": "Cmcm", "property": "the elastic constants, and the bulk, shear and Young's moduli, in a hybrid", "method": {"name": "small strains in a hybrid, starting from the crystal as relaxed in r²SCANh", "program": "dft", "run_in": "r²SCANh", "in_general": "The crystal is strained slightly along each independent direction, in the hybrid that relaxed it and its own magnetic order. Each cell's atoms are relaxed on a coarse k-mesh, and r²SCAN's change of stress on a fine one corrects for that, except in a magnetic or correlated insulator, or where a strain nearly closes r²SCAN's gap. The moduli are Hill's means at 0 K. The DFT code relaxes the crystal and each strained cell's atoms, and gives the stresses. Our own scripts combine them and fit the constants."}, "caution": "Some of these results are doubtful; see the notes after them.", "values": {"bulk_modulus_in_GPa": null, "shear_modulus_in_GPa": null, "Young's_modulus_in_GPa": null}, "structure": {"cell": {"a": 3.167, "b": 9.801, "c": 7.233}, "sites": [["Ca", "4c", 0, 0.2478, 0.25], ["Ir", "4a", 0, 0, 0], ["O", "4c", 0, 0.9214, 0.25], ["O", "8f", 0, 0.3748, 0.5492]], "relaxed_in": "r²SCANh", "starting_structure": "a measured one from the Crystallography Open Database"}, "notes_on_the_results": {"notes": ["There are no reliable elastic constants in r²SCANh. A strained cell lies 1.4 meV per atom lower than it would if its stress were linear in the strain, so the stresses give no reliable elastic constants. That can happen where a strain lets an open shell's orbitals or spins settle into another state, or where the crystal is near an instability.", "A linear fit to the stresses all the same gives, in GPa, C₁₁ = 435, C₁₂ = 106, C₁₃ = 79.5, C₂₂ = 247, C₂₃ = 133, C₃₃ = 370, C₄₄ = 73.0, C₅₅ = 57.0, C₆₆ = −22.4 (atoms relaxed under strains of about 1%, x along a and y in the plane of a and b, averaged over magnetic domains). By those the crystal would be mechanically unstable. These numbers may be far off, and don't count as results."]}, "run_times": {"this_calculation": ["r²SCANh relaxation in a fixed cell for the elastic constants, 9 runs (20 atoms, 60 k-points, spin-polarised): from 1.8 min (6 steps) to 6.4 min (11 steps) on 16 vCPUs, summing to 36 min."]}}